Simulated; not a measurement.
{"formula": "Ca2CuP", "space_group": "P2_1/m", "property": "relaxed structure and formation energy", "method": {"name": "r²SCAN", "program": "dft", "known_error": "On compounds other than oxides and halides in our tests, it missed measured formation enthalpies by 0.06 eV per atom and volumes by 1.6% on average. Its competing phases and elements may have used any of our builds. Put on one zero, their energies agreed within 0.13 meV per atom in nine of ten, but about one magnetic run in fifty ended in another state."}, "notes": ["A learned potential took the relaxation's first steps, and DFT finished it. No distortion of lower symmetry was looked for, except any that an order of spins or orbitals brings, so the crystal may be unstable against one.", "The hull is built from a list of measured and predicted phases of these elements, in the same method. Most of those were relaxed by a learned potential and then loosely by DFT, which in a few left the potential's cell as it was.", "In our tests the cohesive energies of 22 transition metals missed by 0.4 eV per atom on average, and a compound carries its elements' errors in proportion.", "A label such as Ca1 counts that element's sites, in the structure's order.", "The formation energy is relative to fcc Ca, fcc Cu and black P (measured enthalpies usually start from red P or else from white P, which lies higher).", "Our list of phases has no other structure of this formula, so none was compared."], "caution": "Some of these results are doubtful; see the notes after them.", "values": {"formation_energy_eV_per_atom": -0.777, "energy_above_hull_meV_per_atom": 106, "cohesive_energy_eV_per_atom": 3.64, "band_gap_eV": 0.07, "gap_is_direct": false, "least_direct_gap_eV": 0.48, "density_g_per_cm3": 3.27, "volume_Å3_per_atom": 22.19, "magnetic_order": "none", "dimensions_of_bonding": 3, "is_polar": false, "nearest_neighbours_Å": {"Cu–P": 2.51, "Ca–Cu": 2.93}, "neighbours": {"Ca1": "3 Cu (2 at 2.93 and 1 at 3.01 Å), 4 P (2 at 2.98, 1 at 3.06 and 1 at 3.11 Å) and 7 Ca at 3.70 to 3.82 Å", "Ca2": "4 Cu (2 at 2.95, 1 at 3.01 and 1 at 3.33 Å), 3 P (2 at 2.99 and 1 at 3.03 Å) and 6 Ca (2 at 3.68, 2 at 3.69 and 2 at 3.70 Å)", "Cu": "2 P at 2.51 Å (109° apart) and 7 Ca at 2.93 to 3.33 Å", "P": "2 Cu at 2.51 Å (109° apart) and 7 Ca at 2.98 to 3.11 Å"}, "lowest_mixture_of_other_formulas": [{"formula": "Ca5P3", "space_group": "P6_3/mcm", "share_of_atoms": 0.667, "formation_energy_eV_per_atom": -1.267, "structure_is_by_analogy": true}, {"formula": "CaCu5", "space_group": "P6/mmm", "share_of_atoms": 0.25, "formation_energy_eV_per_atom": -0.115, "structure_is_from": "the Materials Project"}, {"formula": "CaCu", "space_group": "P2_1/m", "share_of_atoms": 0.083, "formation_energy_eV_per_atom": -0.108, "structure_is_from": "the Materials Project"}], "energy_above_that_mixture_meV_per_atom": 106}, "structure": {"cell": {"a": 5.857, "b": 4.078, "c": 7.903, "beta": 109.89}, "sites": [["Ca", "2e", 0.2106, 0.25, 0.4188], ["Ca", "2e", 0.2224, 0.25, 0.9382], ["Cu", "2e", 0.6178, 0.25, 0.7753], ["P", "2e", 0.6465, 0.25, 0.2892]], "relaxed_in": "r²SCAN", "before_relaxation": {"source": "a calculated one from the Alexandria database", "space_group": "P2_1/m", "cell": {"a": 5.869, "b": 4.107, "c": 7.942, "beta": 110.04}, "sites": [["Ca", "2e", 0.2103, 0.25, 0.4203], ["Ca", "2e", 0.2213, 0.25, 0.9362], ["Cu", "2e", 0.6192, 0.25, 0.7759], ["P", "2e", 0.6468, 0.25, 0.2888]]}}, "notes_on_the_results": {"notes": ["With a gap as narrow as this crystal's, r²SCAN can put the wrong valley lowest, as it does in Ge.", "Through its 4 P, Ca1 shares edges with 5 Ca, and corners with 14 Ca (Ca–P–Ca 75 to 151°). Through its 3 P, Ca2 shares edges with 3 Ca, and corners with 12 Ca (Ca–P–Ca 75 to 151°). That count leaves out Cu.", "No moments survive from a start with parallel spins.", "The band gap is indirect, from a point near k = (0.56, 0, −0.25) to a point near k = (0.14, 0, 0.38). The least direct gap lies at a point near k = (0.31, 0.02, 0.31). Here k is in the reciprocal axes of the conventional cell.", "In r²SCAN, a gap as narrow as this crystal's is often half the real one, or less."]}, "run_times": {"relaxation_and_ground_state": ["The learned potential PET-MAD, first guess at the structure, which DFT may not use (8 atoms): 12 s on 4 vCPUs (AMD EPYC).", "r²SCAN single point, 5 runs (8 atoms): from 7 s (72 k-points, light settings) to 38 s (288 k-points) on 4 vCPUs (Intel Xeon), summing to 89 s.", "r²SCAN relaxation (8 atoms, 96 k-points, 5 steps): 18 s on 4 vCPUs (Intel Xeon).", "r²SCAN single point with band energies (8 atoms, 120 k-points, bands at 218 k-points): 10 s on 16 vCPUs (Intel Xeon).", "r²SCAN single point with band energies, 2 runs (8 atoms, 120 k-points): 11 s (bands at 25 k-points) and 14 s (bands at 30 k-points) on 4 vCPUs (Intel Xeon).", "Together these used 12 vCPU-minutes."]}}